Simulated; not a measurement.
{"formula": "La6SiSe2S3", "space_group": "C2/m", "property": "surface energy and work function", "of": {"face": "(0 0 1)", "terminations": ["La, with Se at 0.60 Å beneath it as cut", "S, with La at 0.75 Å and Se at 1.35 Å beneath it as cut"]}, "method": {"name": "r²SCAN+rVV10 on a slab", "program": "dft", "known_error": "In our r²SCAN tests, work functions were 0.2 eV too low on average and up to 0.7 (37 faces of 16 crystals), and five elements' mean surface energies within 21% of measurement; compounds' are untested."}, "notes": ["The surface stress is rough: in our test on one face of a metal, it went from 0.8 to 1.9 N/m with the mesh and the thickness.", "The slab's two sides differ, so its energy and stress are their means, and any pair of numbers is in the order of the terminations.", "The slab is bare and stoichiometric. A learned potential (PET-OMat) chose its cut and starting positions, from which r²SCAN+rVV10 relaxed it, with its middle held. A reconstruction may have been missed, and no other thickness was tried."], "values": {"mean_surface_energy_J_per_m2": 1.26, "work_function_eV": [3.08, 3.48], "mean_tensile_surface_stress_averaged_over_directions_N_per_m": 0.3, "outer_atoms_move_out_from_slab_middle_A": [{"La": -0.19}, {"S": -0.12}]}, "structure": {"cell": {"a": 18.486, "b": 4.255, "c": 8.48, "beta": 102.97}, "sites": [["La", "4i", 0.1619, 0, 0.5907], ["La", "4i", 0.1652, 0, 0.0738], ["La", "4i", 0.4983, 0, 0.248], ["Si", "2a", 0, 0, 0], ["Se", "4i", 0.3309, 0, 0.6631], ["S", "2c", 0, 0, 0.5], ["S", "4i", 0.3324, 0, 0.1683]], "relaxed_in": "r²SCAN+rVV10", "starting_structure": "a calculated one from the Alexandria database", "slab": {"atoms": 24, "thickness_A": 16.5, "surface_cell": {"a": 4.25, "b": 9.48, "gamma": 77.0}}}, "ground_state": {"method": "r²SCAN+rVV10", "program": "dft", "energy_above_hull_meV_per_atom": 18, "magnetic_order": "none"}, "notes_on_the_results": {"notes": ["The cut breaks 10.2 La–Se (3.05 Å) and 7.6 La–S (2.92 to 3.01 Å) bonds per nm², for the two new faces together.", "Another cut of this face gives 1.24 J/m², as the mean of its two sides.", "Another cut of this face gives 1.25 J/m²."]}, "run_times": {"this_property": ["The learned potential PET-OMat, first guess at the structure, which DFT may not use (12 atoms): 7 s on 4 vCPUs (AMD EPYC).", "The learned potential PET-OMat, screening and relaxations of candidate slabs, 3 runs (at most 112 atoms): from 33 s (1 face) to 3.0 min (17 faces) on 16 vCPUs (AMD EPYC), summing to 4.2 min.", "r²SCAN+rVV10 relaxation in a fixed cell, 5 runs (cell with vacuum): from 53 s (48 atoms, 12 k-points, 4 steps) to 84 s (24 atoms, 36 k-points, 5 steps) on 16 vCPUs, summing to 5.6 min.", "r²SCAN+rVV10 single point, 9 runs: from 27 s (24 atoms, 91 k-points, cell with vacuum) to 92 s (24 atoms, 78 k-points, cell with vacuum) on 16 vCPUs (AMD EPYC), summing to 7.3 min.", "Together these used 4.6 vCPU-hours.", "These runs were for 5 cuts of its faces together."]}}